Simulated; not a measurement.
{"formula": "AuZnGa4", "space_group": "P222", "property": "relaxed structure and formation energy", "method": {"name": "r²SCAN", "program": "dft", "known_error": "On alloys and other crystals with few anions or none in our tests, it missed measured formation enthalpies by 0.05 eV per atom and volumes by 1.5% on average. Its competing phases and elements may have used any of our builds. Put on one zero, their energies agreed within 0.13 meV per atom in nine of ten, but about one magnetic run in fifty ended in another state."}, "notes": ["A learned potential took the relaxation's first steps, and DFT finished it. No distortion of lower symmetry was looked for, except any that an order of spins or orbitals brings, so the crystal may be unstable against one.", "The values with spin–orbit coupling rest on a further run, with no atom moved. All the others leave it out.", "The hull is built from a list of measured and predicted phases of these elements, in the same method. Most of those were relaxed by a learned potential and then loosely by DFT, which in a few left the potential's cell as it was.", "In our tests the cohesive energies of 22 transition metals missed by 0.4 eV per atom on average, and a compound carries its elements' errors in proportion.", "The states at the Fermi level are averaged over about 0.1 eV.", "A label such as Au1 counts that element's sites, in the structure's order.", "The formation energy is relative to fcc Au, hcp Zn and α-Ga.", "Our list of phases has no other structure of this formula, so none was compared."], "structure": {"cell": {"a": 5.526, "b": 6.152, "c": 6.159}, "sites": [["Au", "1a", 0, 0, 0], ["Au", "1g", 0, 0.5, 0.5], ["Zn", "1b", 0.5, 0, 0], ["Zn", "1c", 0, 0.5, 0], ["Ga", "4u", 0.2494, 0.1543, 0.6504], ["Ga", "4u", 0.332, 0.337, 0.2249]], "relaxed_in": "r²SCAN", "before_relaxation": {"source": "a calculated one from the Alexandria database", "space_group": "P222", "cell": {"a": 5.701, "b": 6.173, "c": 6.221}, "sites": [["Au", "1a", 0, 0, 0], ["Au", "1g", 0, 0.5, 0.5], ["Zn", "1b", 0.5, 0, 0], ["Zn", "1c", 0, 0.5, 0], ["Ga", "4u", 0.252, 0.1577, 0.6521], ["Ga", "4u", 0.3338, 0.3406, 0.2233]]}}, "values": {"formation_energy_eV_per_atom": 0.018, "energy_above_hull_meV_per_atom": 133, "cohesive_energy_eV_per_atom": 2.69, "band_gap_eV": 0.0, "states_at_fermi_level_per_eV_per_atom": 0.31, "unenhanced_sommerfeld_coefficient_mJ_per_K2_per_mol_of_atoms": 0.73, "density_g_per_cm3": 8.58, "volume_Å3_per_atom": 17.45, "magnetic_order": "none", "formation_energy_with_spin_orbit_eV_per_atom": 0.011, "band_gap_with_spin_orbit_eV": 0.0, "states_at_fermi_level_with_spin_orbit_per_eV_per_atom": 0.31, "dimensions_of_bonding": 3, "is_polar": false, "nearest_neighbours_Å": {"Zn–Ga": 2.51, "Ga–Ga": 2.65, "Au–Ga": 2.69}, "neighbours": {"Au1": "8 Ga (4 at 2.73 and 4 at 3.10 Å) and 4 Zn (2 at 2.76 and 2 at 3.08 Å)", "Au2": "8 Ga (4 at 2.69 and 4 at 2.70 Å) and 2 Zn at 3.08 Å", "Zn1": "8 Ga (4 at 2.66 and 4 at 2.73 Å) and 2 Au at 2.76 Å", "Zn2": "8 Ga (4 at 2.51 and 4 at 3.33 Å) and 4 Au at 3.08 Å", "Ga1": "9 Ga at 2.65 to 3.36 Å, 2 Au at 2.70 and 2.73 Å and 2 Zn at 2.73 and 3.33 Å", "Ga2": "2 Zn at 2.51 and 2.66 Å, 7 Ga at 2.68 to 3.42 Å and 2 Au at 2.69 and 3.10 Å"}, "lowest_mixture_of_other_formulas": [{"formula": "Ga", "share_of_atoms": 0.444}, {"formula": "AuGa2", "space_group": "Fm-3m", "share_of_atoms": 0.333, "formation_energy_eV_per_atom": -0.225, "structure_is_from": "the Materials Project"}, {"formula": "AuZn3", "space_group": "Pm-3n", "share_of_atoms": 0.222, "formation_energy_eV_per_atom": -0.18, "structure_is_from": "the Materials Project"}], "energy_above_that_mixture_meV_per_atom": 133}, "notes_on_the_results": {"notes": ["No lower state came from starting with parallel spins."]}, "run_times": {"relaxation_and_ground_state": ["The learned potential PET-MAD, first guess at the structure, which DFT may not use (12 atoms): 12 s on 4 vCPUs (AMD EPYC).", "r²SCAN single point, 5 runs (12 atoms): from 29 s (160 k-points, light settings) to 84 s (384 k-points) on 4 vCPUs (Intel Xeon), summing to 4.3 min.", "r²SCAN relaxation, 2 runs (12 atoms): 32 s (200 k-points, 7 steps) and 47 s (384 k-points, 5 steps) on 16 vCPUs (Intel Xeon).", "r²SCAN single point with band energies (12 atoms, 240 k-points, bands at 205 k-points): 41 s on 16 vCPUs (Intel Xeon).", "r²SCAN single point with density of states (12 atoms, 108 k-points, 864-point k-mesh for the density of states): 35 s on 16 vCPUs (AMD EPYC).", "r²SCAN+SOC single point with density of states (12 atoms, 108 k-points, 864-point k-mesh for the density of states): 2.3 min on 16 vCPUs (Intel Xeon).", "Together these used 96 vCPU-minutes."]}}